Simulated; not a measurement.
{"formula": "CaEu2B10O19", "space_group": "C2", "property": "band gap", "method": {"name": "HSE06, without phonons or spin–orbit coupling", "program": "dft", "known_error": "We have no test on trivalent europium, whose empty 4f level may set the gap, and in our tests on three chalcogenides of divalent europium, whose gaps start from 4f levels, HSE06 was 1 to 1.5 eV narrower than the measured gap."}, "notes": ["HSE06 with spin–orbit coupling isn't set up here for magnets.", "Spin–orbit coupling, which is left out, splits a partly filled f shell, and may change this gap markedly.", "The remaining notes are on the crystal's structure and ground state.", "r²SCAN puts Eu's filled 4f levels too high, which narrows the gap of a compound of divalent Eu or closes it, and its volume can be 5% too small. It also binds trivalent Eu too weakly, by about 0.6 eV for each Eu atom beyond its usual error, in our test against measurement.", "r²SCAN can choose the wrong magnetic order, or give one to a crystal that really has none."], "caution": "The crystal's structure or ground state is in some doubt; see the notes after the results.", "structure": {"cell": {"a": 10.896, "b": 6.51, "c": 9.016, "beta": 91.77}, "sites": [["Ca", "2a", 0, 0.0059, 0], ["Eu", "4c", 0.1577, 0.182, 0.6434], ["B", "4c", 0.0424, 0.5114, 0.3416], ["B", "4c", 0.0726, 0.8811, 0.3745], ["B", "4c", 0.1109, 0.7502, 0.7708], ["B", "4c", 0.1768, 0.2029, 0.2952], ["B", "4c", 0.2336, 0.2119, 0.0271], ["O", "2b", 0, 0.9555, 0.5], ["O", "4c", 0.0106, 0.899, 0.7549], ["O", "4c", 0.0735, 0.31, 0.3715], ["O", "4c", 0.0701, 0.5422, 0.7211], ["O", "4c", 0.1178, 0.6663, 0.3884], ["O", "4c", 0.147, 0.1897, 0.1363], ["O", "4c", 0.1455, 0.7438, 0.9297], ["O", "4c", 0.1842, 0.0021, 0.3678], ["O", "4c", 0.1936, 0.1941, 0.8853], ["O", "4c", 0.212, 0.8205, 0.6812]], "relaxed_in": "r²SCAN", "starting_structure": "a guess, made by putting other elements into another crystal's structure, and relaxing or resizing it with learned potentials"}, "values": {"band_gap_eV": 2.5, "gap_type": "direct", "valence_top_at": "Γ", "conduction_bottom_at": "Γ", "least_direct_gap_eV": 2.5, "band_gap_with_spin_orbit_eV": null}, "ground_state": {"method": "r²SCAN", "program": "dft", "energy_above_hull_meV_per_atom": 3, "band_gap_eV": 0.28, "magnetic_order": "ferromagnetic", "kind_of_order_is_decided_in_this_method": false}, "notes_on_the_results": {"notes": ["Both edges belong to the majority spin.", "The remaining notes are on the crystal's structure and ground state.", "Its Eu has a moment of about 6 μB, which marks it as trivalent, or nearly so. The real trivalent ion has no moment in its ground state, since its orbital moment, which is left out here, cancels its spin. r²SCAN also puts its one empty majority-spin 4f level at or just above the Fermi level, which closes any real gap or makes it far too narrow.", "The magnetic order is undecided, since the lowest states are too close to rank with confidence.", "The gap depends on the order: in r²SCAN and on the same k-points, another state, with opposed spins and no net moment, has a gap that is 0.07 eV wider."]}, "run_times": {"this_property": ["HSE06 single point with band energies (32 atoms, 24 k-points, bands at 4 k-points, spin-polarised): 2.6 min on 16 vCPUs (Intel Xeon)."]}}